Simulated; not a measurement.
{"series": "Ions by the loss of CO from RuF2(CO)ₙ, in the gas", "what_changes": "the number of CO ligands, n", "about": "These values are gathered from the members' own records, and the series may have further members that aren't given here. A pair of members is compared in the methods that have both. The methods disagree on it if two put it in opposite orders, each by more than any stated margin, and it's otherwise too close to tell if one is within that margin. Signs are counted likewise. A percentage is null where the mean size is within the margin. Agreement between methods doesn't show that they're right.", "quantities": [{"quantity": "the threshold at 0 K of dissociative ionisation, in eV", "methods_and_checks": ["A threshold is the least energy that an electron has to bring for the parts at rest, with no barrier or resonance calculated, and a negative one means that the step gives out energy. Single points in PySCF, in a triple-zeta basis with diffuse functions (quadruple zeta for CCSD(T)), on ωB97X-D3(BJ) structures, with a shared spin–orbit shift and, unless the value is vertical, zero-point energy. A member may never have been made. Each ion has the lowest form that any start reached. Other isomers weren't searched for, and may lie lower. The check that follows covers only the members that are marked as within it. On 16 measured thresholds of dissociative ionisation (of halomethanes, three hydrides and three carbonyls), ωB97M-V is off by a mean of 0.25 eV (2.1%), which passes the limit of 3% that was set beforehand, as do its trends."], "members": [{"member": "e⁻ + RuF2(CO) → RuF2⁺ + CO + 2 e⁻", "ωB97M-V": 11.21, "PBE0-D3(BJ)": 11.52, "r²SCAN-D4": 11.7, "B2GP-PLYP-D3(BJ)": 11.45, "CCSD(T)": 11.42}, {"member": "e⁻ + RuF2(CO)2 → RuF2(CO)⁺ + CO + 2 e⁻", "note": "The triplet of RuF2(CO)2 lies too close to its singlet to be sure of its spin.", "ωB97M-V": 10.39, "PBE0-D3(BJ)": 10.74, "r²SCAN-D4": 10.98, "B2GP-PLYP-D3(BJ)": 10.86, "CCSD(T)": 10.68}], "agreement": {"margin": 0.05, "all methods": {"on_each_member's_sign": {"agree": 2, "disagree": 0}, "on_each_pair's_order": {"agree": 1, "disagree": 0}}, "PBE0-D3(BJ) against ωB97M-V": {"on_each_member's_sign": {"agree": 2, "disagree": 0}, "on_each_pair's_order": {"agree": 1, "disagree": 0}, "mean_difference": 0.33, "mean_absolute_difference_as_percent_of_the_mean_size": 3.1, "mean_absolute_difference_in_changes_between_members_as_percent_of_their_mean_size": 4.9}, "r²SCAN-D4 against ωB97M-V": {"on_each_member's_sign": {"agree": 2, "disagree": 0}, "on_each_pair's_order": {"agree": 1, "disagree": 0}, "mean_difference": 0.54, "mean_absolute_difference_as_percent_of_the_mean_size": 5.0, "mean_absolute_difference_in_changes_between_members_as_percent_of_their_mean_size": 12.2}, "B2GP-PLYP-D3(BJ) against ωB97M-V": {"on_each_member's_sign": {"agree": 2, "disagree": 0}, "on_each_pair's_order": {"agree": 1, "disagree": 0}, "mean_difference": 0.355, "mean_absolute_difference_as_percent_of_the_mean_size": 3.3, "mean_absolute_difference_in_changes_between_members_as_percent_of_their_mean_size": 28.0}, "CCSD(T) against ωB97M-V": {"on_each_member's_sign": {"agree": 2, "disagree": 0}, "on_each_pair's_order": {"agree": 1, "disagree": 0}, "mean_difference": 0.25, "mean_absolute_difference_as_percent_of_the_mean_size": 2.3, "mean_absolute_difference_in_changes_between_members_as_percent_of_their_mean_size": 9.8}}}, {"quantity": "the threshold at 0 K of dissociative attachment, with the electron on what remains, in eV", "methods_and_checks": ["A threshold is the least energy that an electron has to bring for the parts at rest, with no barrier or resonance calculated, and a negative one means that the step gives out energy. Single points in PySCF, in a triple-zeta basis with diffuse functions (quadruple zeta for CCSD(T)), on ωB97X-D3(BJ) structures, with a shared spin–orbit shift and, unless the value is vertical, zero-point energy. A member may never have been made. Each ion has the lowest form that any start reached. Other isomers weren't searched for, and may lie lower. Thresholds of attachment aren't checked against measurements."], "members": [{"member": "e⁻ + RuF2(CO) → RuF2⁻ + CO", "ωB97M-V": -1.09, "PBE0-D3(BJ)": -0.61, "r²SCAN-D4": -0.4, "B2GP-PLYP-D3(BJ)": -0.94, "CCSD(T)": -1.08}, {"member": "e⁻ + RuF2(CO)2 → RuF2(CO)⁻ + CO", "note": "The triplet of RuF2(CO)2 lies too close to its singlet to be sure of its spin.", "ωB97M-V": -1.6, "PBE0-D3(BJ)": -1.27, "r²SCAN-D4": -1.09, "B2GP-PLYP-D3(BJ)": -1.52, "CCSD(T)": -1.61}], "agreement": {"margin": 0.05, "all methods": {"on_each_member's_sign": {"agree": 2, "disagree": 0}, "on_each_pair's_order": {"agree": 1, "disagree": 0}}, "PBE0-D3(BJ) against ωB97M-V": {"on_each_member's_sign": {"agree": 2, "disagree": 0}, "on_each_pair's_order": {"agree": 1, "disagree": 0}, "mean_difference": 0.405, "mean_absolute_difference_as_percent_of_the_mean_size": 30.1, "mean_absolute_difference_in_changes_between_members_as_percent_of_their_mean_size": 29.4}, "r²SCAN-D4 against ωB97M-V": {"on_each_member's_sign": {"agree": 2, "disagree": 0}, "on_each_pair's_order": {"agree": 1, "disagree": 0}, "mean_difference": 0.6, "mean_absolute_difference_as_percent_of_the_mean_size": 44.6, "mean_absolute_difference_in_changes_between_members_as_percent_of_their_mean_size": 35.3}, "B2GP-PLYP-D3(BJ) against ωB97M-V": {"on_each_member's_sign": {"agree": 2, "disagree": 0}, "on_each_pair's_order": {"agree": 1, "disagree": 0}, "mean_difference": 0.115, "mean_absolute_difference_as_percent_of_the_mean_size": 8.6, "mean_absolute_difference_in_changes_between_members_as_percent_of_their_mean_size": 13.7}, "CCSD(T) against ωB97M-V": {"on_each_member's_sign": {"agree": 2, "disagree": 0}, "on_each_pair's_order": {"agree": 1, "disagree": 0}, "mean_difference": 0.0, "mean_absolute_difference_as_percent_of_the_mean_size": 0.7, "mean_absolute_difference_in_changes_between_members_as_percent_of_their_mean_size": 3.9}}}]}